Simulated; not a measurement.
{"formula": "AgTa2O6", "space_group": "P4/mmm", "property": "plasma frequency and Fermi velocity", "method": {"name": "r²SCAN", "program": "The DFT code and BoltzTraP2 26.3.1", "known_error": "In our tests on 28 metals, its plasma frequencies missed the measured ones by 13% in the median and were mostly too high, most of all in the magnets Fe and FeSn, at 1.7 and 2.6 times the measured."}, "notes": ["BoltzTraP2 interpolated the bands from 405 irreducible k-points. The sums over the Fermi surface are at 300 K, without spin–orbit coupling. The plasma frequency is Drude's, unscreened. All electrons are taken to have one mean free path λ, which isn't calculated. Correlations that make electrons heavier are left out.", "These are the figures of the magnetic order that is given, and can change much with that order.", "The remaining notes are on the crystal's structure and ground state.", "Without a U, r²SCAN can turn an insulating oxide or halide with moments into a metal.", "r²SCAN can give a metal moments that are too large, or that the real one lacks, and can choose the wrong order."], "values": {"plasma_frequency_eV": 1.5, "rms_fermi_velocity_1e5_m_per_s": 1.49, "resistivity_times_mean_free_path_1e-16_ohm_m2": 36.5, "lowest_plasma_frequency_eV": 0.75, "highest_plasma_frequency_eV": 1.76, "resistivity_times_mean_free_path_along_best_axis_1e-16_ohm_m2": 27.2, "resistivity_times_mean_free_path_along_worst_axis_1e-16_ohm_m2": 115, "spin_polarisation_of_current_percent": -100}, "structure": {"cell": {"a": 3.906, "c": 7.978}, "sites": [["Ag", "1a", 0, 0, 0], ["Ta", "2h", 0.5, 0.5, 0.2605], ["O", "1c", 0.5, 0.5, 0], ["O", "1d", 0.5, 0.5, 0.5], ["O", "4i", 0, 0.5, 0.2366]], "relaxed_in": "r²SCAN", "starting_structure": "a calculated one from the Open Quantum Materials Database"}, "ground_state": {"method": "r²SCAN", "program": "dft", "energy_above_hull_meV_per_atom": 124, "magnetic_order": "ferromagnetic"}, "notes_on_the_results": {"notes": ["The plasma frequency is 1.76 eV in the ab plane and 0.75 along c, with a root mean square of 1.50.", "The resistivity times λ is 27.2 × 10⁻¹⁶ Ω m² in the ab plane and 115 along c, with a harmonic mean of 36.5.", "The mean plasma frequency is 0.07 eV for the majority spin and 1.50 eV for the minority spin, which add in squares. In these sums the two spins have 0.00 and 0.52 states per eV and atom. With one relaxation time, the current's spin polarisation is 100%, in favour of the minority spin."]}, "run_times": {"this_property": ["r²SCAN single point with band energies, 5 runs (9 atoms, 784 k-points, spin-polarised): from 8 s to 24 s (both of those: bands at 320 k-points) on 16 vCPUs, summing to 69 s.", "BoltzTraP2, band interpolation and Boltzmann transport, 3 runs (9 atoms, 10 bands): from 4 s (168 irreducible k-points) to 5 s (72 irreducible k-points) on 4 vCPUs (AMD EPYC), summing to 13 s.", "Together these used 19 vCPU-minutes."]}}